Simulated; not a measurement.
{"series": "Al in diamond", "what_changes": "the dopant's concentration, and with it the shape of its ordered array", "about": "These values are gathered from the members' own records, and the series may have further members that aren't given here. A pair of members is compared in the methods that have both. The methods disagree on it if two put it in opposite orders, each by more than any stated margin, and it's otherwise too close to tell if one is within that margin. Signs are counted likewise. A percentage is null where the mean size is within the margin. Agreement between methods doesn't show that they're right.", "quantities": [{"quantity": "the lattice's mean linear strain over the dopants' density, in Å³", "methods_and_checks": ["r²SCAN in VASP 6.6.1 (our patched build): the stress of an ordered supercell, relaxed at the undoped lattice, over the host's stiffness. Against measured lattices, for 17 dopants in Si, Ge, diamond, GaAs, GaSb and two oxides, the median error in the strain over the dopants' density was 0.25 Å³, or 9%, with every sign right, which passed our check. In those oxides, Nb's in SrTiO₃ was 1% too large, and Sn's in In₂O₃ 37% too small. It has no layered host."], "members": [{"member": "0.781% of the C sites (1.4×10²¹ cm⁻³)", "note": "In HSE06, r²SCAN and LAK it has a moment. In HSE06, r²SCAN, TASK and LAK its carriers are neither clearly free nor clearly bound. In HSE06, r²SCAN, TASK and LAK a band edge isn't well defined.", "r²SCAN": 3.42}, {"member": "1.56% of the C sites (2.8×10²¹ cm⁻³)", "note": "In HSE06 it has a moment. In HSE06, r²SCAN, TASK and LAK its carriers are neither clearly free nor clearly bound. In HSE06, r²SCAN, TASK and LAK a band edge isn't well defined.", "r²SCAN": 3.41}, {"member": "3.12% of the C sites (5.5×10²¹ cm⁻³)", "note": "In HSE06, r²SCAN and LAK its carriers are neither clearly free nor clearly bound. In HSE06, r²SCAN and LAK a band edge isn't well defined.", "r²SCAN": 3.4}]}]}